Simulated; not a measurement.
{"formula": "CaNi4O8", "space_group": "R-3m", "property": "magnetic ordering temperature, exchange couplings and magnons", "method": {"name": "r²SCAN+U (U = 2.4 eV on Ni) fit to collinear orders' energies, with a classical Monte Carlo", "program": "The DFT code and UppASD 6.0.2", "known_error": "On oxides and fluorides with a U it was mostly too low, and came within a quarter of the measured ordering temperature for 7 of 9 in our first test but only 1 of 11 in a second, where it gave 0.1 to 2 times the measured one, and it was far too high for a ferromagnetic iodide."}, "notes": ["The couplings are from the energies of collinear orders, with the relaxed crystal held. 6 runs were made, in cells of up to 26 atoms. The k-meshes have 60 to 64 points.", "They are fitted to E = −Σ J e·e over pairs of unit vectors, so a positive J favours parallel spins. There are 3 couplings, out to 8.6 Å, which take in those of longer bonds. They have as many terms as there are energies, so nothing tests the fit.", "The Curie–Weiss temperature is much rougher than an ordering temperature, and can have the wrong sign where couplings compete.", "A coupling's neighbours are the number of such pairs that an atom of its first site has, on average.", "With the same couplings, quantum spins S would have mean-field and Curie–Weiss temperatures (S + 1)/S times as large as these classical ones.", "With a U the couplings and magnons may still be too strong. Classical spins order too low, which can hide that in the temperature.", "An element's sites are numbered as they come in the structure.", "The remaining notes are on the crystal's structure and ground state.", "In our tests on oxides of divalent Mn or Ni, the gap in r²SCAN with a U was mostly too narrow, by up to 1.8 eV.", "r²SCAN+U can choose the wrong magnetic order, or give one to a crystal that really has none."], "caution": "Some of these results are doubtful; see the notes after them.", "structure": {"cell": {"a": 5.662, "c": 16.746}, "sites": [["Ca", "3a", 0, 0, 0], ["Ni", "3b", 0, 0, 0.5], ["Ni", "9d", 0.5, 0, 0.5], ["O", "6c", 0, 0, 0.2233], ["O", "18h", 0.1557, 0.8443, 0.1073]], "relaxed_in": "r²SCAN+U (U = 2.4 eV on Ni)", "starting_structure": "a calculated one from the Materials Project"}, "values": {"neel_temperature_K": 2.7, "mean_field_temperature_K": 6.6, "curie_weiss_temperature_K": -14, "model_keeps_the_order": true, "magnon_bandwidth_meV": null, "mean_spins_with_what_they_induce_μB": {"Ni1": 2.0}, "chief_couplings": [{"pair": "Ni1–Ni1", "distance_Å": 5.66, "neighbours": 6, "spins": "67% opposed", "J_meV": -0.51}, {"pair": "Ni1–Ni1", "distance_Å": 6.47, "neighbours": 6, "spins": "33% opposed", "J_meV": 0.0}, {"pair": "Ni1–Ni1", "distance_Å": 8.6, "neighbours": 6, "spins": "opposed", "J_meV": -0.11}]}, "ground_state": {"method": "r²SCAN+U", "program": "dft", "energy_above_hull_meV_per_atom": 24, "magnetic_order": "antiferromagnetic"}, "notes_on_the_results": {"notes": ["All of one atom's couplings add up to: Ni1 +1.70 meV. In such a sum each counts as positive where it favours this order. In the model, parallel spins lie 2.7 meV per spin above this order, with the structure held.", "Cooled in UppASD, the model ends in a spiral or canted state, under 0.01 meV per spin below this order. That gain is only 0.5% of the cooled state's energy. In that state the Ni1–Ni1 pairs at 5.66 Å that are parallel in this order have a mean cosine of +0.71, and the Ni1–Ni1 pairs at 5.66 Å that are opposed in this order have a mean cosine of −0.92. That is so near to this order that it counts as the same.", "Couplings that oppose this order cancel 37% of those that favour it. The Monte Carlo's figure is sensitive to errors in that share.", "Since this order isn't stable in the model, it has no magnons."]}, "run_times": {"this_property": ["r²SCAN+U single point, 4 runs (26 atoms, spin-polarised): from 42 s (64 k-points) to 46 s (60 k-points) on 16 vCPUs (AMD EPYC), summing to 3.0 min.", "r²SCAN+U single point, 2 runs (26 atoms, 64 k-points, spin-polarised): 85 to 95 s each on 4 vCPUs (Intel Xeon).", "UppASD, classical Heisenberg Monte Carlo temperature scan with the model's ground state (2 spins and 18 couplings per cell, supercells of some thousands of spins): 1.7 min on 16 vCPUs (AMD EPYC).", "Together these used 87 vCPU-minutes."]}}